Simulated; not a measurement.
{"formula": "Mg6Se5S", "space_group": "C2/m", "property": "phonon spectrum", "method": {"name": "harmonic phonons by finite displacements in r²SCAN", "program": "The DFT code for the forces and phonopy 4.13 for the interpolation, with our own scripts for the force constants and sums", "known_error": "In our tests of r²SCAN on insulators without moments, the highest optical frequency at Γ, without any longitudinal shift, was typically 1.3% from the measured one (91 crystals) and the entropy at 298 K 1.2% (62), with nine in ten within about 6 and 4%, but one soft polar mode was 30% too low."}, "notes": ["The force constants are from frozen waves at 6 distinct wavevectors, on a superlattice that is at least 13 Å across.", "The LO–TO splitting is from Born charges and ε∞ found by perturbation theory with r²SCAN.", "The sums over the modes are given whether or not the crystal survives to each temperature, and leave out anharmonicity and thermal expansion.", "An instability between the calculated wavevectors could be missed, as could a weak one to a uniform strain.", "The Debye temperature is that of a Debye spectrum with the same mean frequency, and can lie far from the usual one, which rests on the sound waves.", "The dispersion's lines are in the reciprocal axes of the conventional cell, and run from Γ up to the wave that doubles the primitive cell. A point with * is interpolated, which is least sure for the lowest branches, and can make a real mode imaginary. At ζ = 0 the longitudinal modes have their shift for that direction.", "Wavevectors q are in the reciprocal axes of the conventional cell. After ≡ comes the shortest equivalent one.", "The remaining notes are on the crystal's structure and ground state.", "The gap in r²SCAN is typically 20 to 30% too narrow, by our tests."], "values": {"has_imaginary_modes": false, "highest_frequency_cm-1": 341, "optical_frequencies_at_gamma_cm-1": [107, 108, 110, 116, 121, 127, 129, 132, 141, 142, 147, 156, 163, 165, 170, 175, 177, 196, 198, 200, 204, 204, 210, 216, 222, 222, 228, 230, 243, 245, 248, 251, 339], "frequencies_at_zone_boundary_cm-1": {"q = (0, 0, 1/2)": [76, 76, 83, 83, 113, 117, 118, 126, 127, 129, 132, 132, 138, 152, 157, 162, 165, 167, 172, 172, 198, 199, 200, 201, 203, 219, 220, 221, 224, 228, 243, 246, 248, 251, 331, 341], "q = (1, 0, 0) ≡ (0, 1, 0)": [84, 85, 88, 91, 92, 95, 109, 110, 120, 129, 131, 133, 136, 139, 148, 159, 162, 163, 176, 179, 194, 200, 200, 208, 209, 211, 212, 216, 219, 227, 235, 245, 245, 303, 323, 339], "q = (1/2, 1/2, 0)": [85, 91, 91, 96, 103, 112, 117, 124, 127, 135, 135, 140, 141, 142, 147, 155, 163, 165, 168, 186, 199, 200, 202, 205, 205, 211, 215, 216, 224, 229, 243, 251, 255, 258, 298, 315], "q = (1/2, 1/2, 1/2)": [86, 90, 92, 94, 100, 104, 109, 109, 114, 117, 120, 126, 146, 147, 148, 156, 161, 171, 175, 182, 197, 200, 202, 202, 208, 212, 213, 215, 218, 222, 232, 249, 263, 281, 297, 339], "q = (1, 0, 1/2) ≡ (0, 1, 1/2)": [95, 96, 100, 103, 104, 106, 108, 111, 119, 124, 135, 142, 143, 152, 153, 160, 164, 171, 174, 176, 200, 200, 203, 207, 208, 209, 213, 215, 217, 226, 250, 257, 265, 266, 276, 281]}, "dispersion_cm-1": {"(ζ, 0, 0)": {"ζ = 0": [0, 0, 0, 107, 108, 110, 116, 121, 127, 129, 132, 141, 142, 147, 163, 165, 166, 170, 175, 178, 196, 198, 201, 204, 210, 216, 222, 222, 227, 229, 243, 245, 248, 251, 332, 339], "ζ = 1/2*": [75, 83, 97, 100, 110, 113, 113, 121, 122, 132, 134, 134, 139, 149, 156, 160, 162, 165, 175, 181, 198, 198, 203, 207, 209, 210, 212, 217, 223, 228, 242, 248, 256, 270, 277, 326], "ζ = 1": [84, 85, 88, 91, 92, 95, 109, 110, 120, 129, 131, 133, 136, 139, 148, 159, 162, 163, 176, 179, 194, 200, 200, 208, 209, 211, 212, 216, 219, 227, 235, 245, 245, 303, 323, 339]}, "(0, ζ, 0)": {"ζ = 0": [0, 0, 0, 107, 108, 110, 116, 121, 127, 129, 132, 142, 142, 147, 156, 163, 165, 175, 177, 186, 196, 198, 201, 203, 210, 216, 219, 222, 228, 230, 242, 243, 248, 251, 333, 339], "ζ = 1/2*": [48, 51, 78, 100, 109, 110, 115, 116, 119, 120, 123, 135, 136, 141, 150, 157, 165, 173, 174, 180, 197, 200, 200, 206, 209, 215, 216, 218, 220, 223, 228, 233, 282, 306, 311, 331], "ζ = 1": [84, 85, 88, 91, 92, 95, 109, 110, 120, 129, 131, 133, 136, 139, 148, 159, 162, 163, 176, 179, 194, 200, 200, 208, 209, 211, 212, 216, 219, 227, 235, 245, 245, 303, 323, 339]}, "(0, 0, ζ)": {"ζ = 0": [0, 0, 0, 107, 108, 110, 116, 121, 127, 129, 132, 141, 146, 147, 156, 163, 165, 170, 175, 187, 196, 201, 201, 204, 205, 216, 222, 222, 227, 230, 243, 245, 248, 251, 332, 339], "ζ = 1/4*": [44, 44, 75, 101, 101, 115, 115, 120, 126, 129, 131, 138, 144, 150, 152, 161, 167, 171, 173, 184, 198, 199, 199, 203, 210, 211, 218, 222, 227, 229, 243, 245, 248, 252, 331, 340], "ζ = 1/2": [76, 76, 83, 83, 113, 117, 118, 126, 127, 129, 132, 132, 138, 152, 157, 162, 165, 167, 172, 172, 198, 199, 200, 201, 203, 219, 220, 221, 224, 228, 243, 246, 248, 251, 331, 341]}}, "density_of_states": {"bin_width_cm-1": 20, "percent_of_modes": [0, 0, 1, 2, 7, 14, 10, 9, 11, 6, 18, 9, 3, 3, 3, 3, 2, 0]}, "mean_frequency_cm-1": 176, "mean_frequency_by_element_cm-1": {"Mg": 204, "Se": 135, "S": 208}, "debye_temperature_of_the_mean_frequency_K": 337, "widest_gap_cm-1": 0, "zero_point_energy_meV_per_atom": 32.7, "vibrational_free_energy_meV_per_atom": {"50 K": 32, "100 K": 29, "200 K": 12, "298 K": -16, "600 K": -144, "1000 K": -373}, "vibrational_entropy_J_per_K_mol_atoms": {"50 K": 2.3, "100 K": 9.6, "200 K": 22.6, "298 K": 31.6, "600 K": 48.5, "1000 K": 61.1}, "isochoric_heat_capacity_J_per_K_mol_atoms": {"50 K": 6.0, "100 K": 15.2, "200 K": 21.6, "298 K": 23.4, "600 K": 24.5, "1000 K": 24.8}, "isochoric_specific_heat_at_298_K_J_per_g_K": 0.489, "mean_on_site_force_constant_N_per_m": {"Mg": 64, "Se": 95, "S": 86}, "rms_displacement_along_one_axis_at_298_K_Å": {"Mg": 0.104, "Se": 0.086, "S": 0.088}, "rms_displacement_along_one_axis_at_0_K_Å": {"Mg": 0.062, "Se": 0.042, "S": 0.053}, "rms_displacement_by_axis_at_298_K_Å": {"Mg": {"a": 0.104, "b": 0.104, "c": 0.105}, "Se": {"a": 0.085, "b": 0.085, "c": 0.086}, "S": {"a": 0.088, "b": 0.088, "c": 0.088}}}, "structure": {"cell": {"a": 6.65, "b": 11.519, "c": 6.648, "beta": 109.47}, "sites": [["Mg", "4i", 0.2573, 0, 0.7463], ["Mg", "8j", 0.2447, 0.3375, 0.7469], ["Se", "2a", 0, 0, 0], ["Se", "4g", 0, 0.3331, 0], ["Se", "4h", 0, 0.1669, 0.5], ["S", "2d", 0, 0.5, 0.5]], "relaxed_in": "r²SCAN", "starting_structure": "a calculated one from the Alexandria database"}, "ground_state": {"method": "r²SCAN", "program": "dft", "energy_above_hull_meV_per_atom": 16, "magnetic_order": "none"}, "notes_on_the_results": {"notes": ["The optical frequencies at Γ are without the shift of the longitudinal modes, which takes none above the highest.", "The zone's boundary is listed only where a wave doubles the cell. The softest mode there has 85% of its kinetic energy on Se and 15% on Mg, and moves the atoms mostly along a. Se moves furthest.", "The spectrum has no gap wider than 6 cm⁻¹."]}, "run_times": {"this_property": ["r²SCAN single point, 27 runs (12 atoms, 4×4×4 k-mesh): 17 to 41 s each on 4 vCPUs (AMD EPYC), summing to 13 min.", "r²SCAN single point, 72 runs (24 atoms, 32 k-points): 11 to 49 s each on 16 vCPUs, summing to 22 min.", "r²SCAN DFPT permittivity and Born charges with their ground state (12 atoms, 4×4×4 k-mesh, further k-points of its own for the field's response): 27 s on 16 vCPUs (AMD EPYC).", "phonopy, phonon spectrum and thermal properties from given force constants (12 atoms): 5 s on 4 vCPUs (AMD EPYC).", "phonopy, phonon density of states from given force constants (12 atoms): 3 s on 4 vCPUs (AMD EPYC).", "phonopy, phonon dispersion from given force constants (12 atoms): 2 s on 4 vCPUs (AMD EPYC).", "Together these used 6.8 vCPU-hours."]}}